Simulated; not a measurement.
{"formula": "Sr2CuP2", "space_group": "C2/m", "property": "electric field gradients and quadrupole couplings", "method": {"name": "r²SCAN", "program": "dft", "known_error": "In our tests on 74 crystals, 83 quadrupole couplings of various elements lay typically 10% from the measured ones, and within 25% four times in five, though small ones can be far off."}, "notes": ["The gradients are for atoms at rest. Vzz is the tensor's principal value of largest size. A coupling is the size of eQVzz/h, for the isotope's tabulated quadrupole moment Q (Stone, IAEA, INDC(NDS)-0833, 2021). A site's number counts its element's sites in the structure's order."], "caution": "The crystal's structure or ground state is in some doubt; see the notes after the results.", "values": {"sites": {"Sr1": {"Vzz_1e21_V_per_m2": -4.59, "asymmetry": 0.33, "isotope": "87Sr", "quadrupole_coupling_size_MHz": 33.9, "highest_NQR_line_MHz": 5.6}, "Sr2": {"Vzz_1e21_V_per_m2": 3.75, "asymmetry": 0.42, "isotope": "87Sr", "quadrupole_coupling_size_MHz": 27.7, "highest_NQR_line_MHz": 4.55}, "Cu": {"Vzz_1e21_V_per_m2": 9.64, "asymmetry": 0.23, "Vzz_axis": "at 90° to its shortest bond (to P)", "isotope": "63Cu", "quadrupole_coupling_size_MHz": 51.3, "highest_NQR_line_MHz": 25.9}, "P1": {"Vzz_1e21_V_per_m2": 8.98, "asymmetry": 0.31}, "P2": {"Vzz_1e21_V_per_m2": 3.55, "asymmetry": 0.64}}}, "structure": {"cell": {"a": 11.129, "b": 4.132, "c": 10.567, "beta": 109.03}, "sites": [["Sr", "4i", 0.089, 0, 0.4072], ["Sr", "4i", 0.3005, 0, 0.855], ["Cu", "4i", 0.4273, 0, 0.1739], ["P", "4i", 0.0403, 0, 0.913], ["P", "4i", 0.3478, 0, 0.351]], "relaxed_in": "r²SCAN", "starting_structure": "a calculated one from the Alexandria database"}, "ground_state": {"method": "r²SCAN", "program": "dft", "energy_above_hull_meV_per_atom": 59, "magnetic_order": "none"}, "notes_on_the_results": {"notes": ["By Löwdin's projections, Cu's d orbitals hold 9.73 electrons, and dxy + dx²−y² − (dxz + dyz)/2 − dz² is −0.04, with z along the axis of Vzz. These counts move charge from anions to cations, so they compare only between sites with like neighbours, and to about 0.03 electron. A positive imbalance makes Vzz more positive, but uneven p orbitals, which aren't counted, often outweigh it.", "At Sr1, Sr2, P1 and P2, a coarser mesh of k-points may change the gradient by up to a quarter, or by 0.04 × 10²¹ V/m² where it is small.", "The remaining notes are on the crystal's structure and ground state.", "The ground state's bands, in r²SCAN, touch or overlap only slightly, and that functional can close a real gap."]}, "run_times": {"this_property": ["r²SCAN single point with electric field gradients, 2 runs (10 atoms): 16 s (864 k-points) and 32 s (1,800 k-points) on 16 vCPUs (AMD EPYC).", "r²SCAN single point (10 atoms, 400 k-points): 15 s on 16 vCPUs (AMD EPYC).", "Together these used 17 vCPU-minutes."]}}